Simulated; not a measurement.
{"formula": "ScAg2Zn2", "space_group": "Cm", "property": "orbital make-up of the electronic states", "method": {"name": "r²SCAN, with Löwdin's projections of the states", "program": "our DFT code", "known_error": "In our tests on 61 crystals, our DFT code and VASP agreed within 0.05 eV on a centre and 1 point on a share nine times in ten, but another choice of orbitals often changes a share by 10 to 60% of itself, and typically moves a centre by 0.1 eV, or by 0.3 for an early metal's d and 0.7 for a metal's p."}, "notes": ["Our DFT code projects the states on free atoms' orbitals, made orthogonal by Löwdin's method, and our own script averages over energy, so counts and shares are approximate.", "A shell's centre is the mean energy of the middle 80% of its filled states, over all its element's atoms, and its marks are the means around their 10% and 90% points. Its count includes its share of the bonds, so a formally empty shell has one too.", "In our tests against measurement (in arXiv:1505.05245 and arXiv:2007.11150), r²SCAN put the d states of Zn and Cd 1.6 to 3.2 eV too high.", "Energies are from the Fermi level, and states are counted down to −12 eV, or −17 for Sc 3d and Zn 3d. A shell may have gaps between its marks, so its centre is a mean and needn't be a level. Weight in a distant band can pull a mark far out, and the centre too.", "Densities of states are of both spins, and are converged to about 5%, except beside narrow peaks and in dips. Those at the Fermi level are averaged over about 0.1 eV, so beside a steep edge they take in its tail.", "The d shell of Sc is wide enough to take in part of the neighbours' states, so its weight in the filled states and at the Fermi level can be too high."], "caution": "Some of these results are doubtful; see the notes after them.", "structure": {"cell": {"a": 7.933, "b": 4.588, "c": 5.285, "beta": 119.79}, "sites": [["Sc", "2a", 0, 0, 0], ["Ag", "2a", 0.212, 0, 0.6358], ["Ag", "2a", 0.4197, 0, 0.2604], ["Zn", "2a", 0.6027, 0, 0.8073], ["Zn", "2a", 0.789, 0, 0.3678]], "relaxed_in": "r²SCAN", "starting_structure": "a calculated one from the Alexandria database"}, "values": {"filled_shells": {"Sc 3d": {"electrons_per_atom": 2.2, "centre_eV": -1.92, "lower_mark_eV": -6.1, "upper_mark_eV": -0.2}, "Ag 4d": {"electrons_per_atom": 9.8, "centre_eV": -5.33, "lower_mark_eV": -6.5, "upper_mark_eV": -4.4}, "Zn 3d": {"electrons_per_atom": 10.0, "centre_eV": -7.66, "lower_mark_eV": -8.0, "upper_mark_eV": -7.0}}, "states_at_the_fermi_level_per_eV_per_atom": 0.29, "mean_states_per_eV_per_atom_in_ranges_from_the_fermi_level": {"−1.5 to 0 eV": 0.4, "−0.3 to 0 eV": 0.35, "0 to 0.3 eV": 0.26, "0 to 1.5 eV": 0.61}, "shares_at_the_fermi_level_percent": {"Sc 3d": 54, "Ag 4d": 5, "Zn 3d": 1, "the rest": 40}, "states_at_the_fermi_level_per_eV_per_atom_of_its_element": {"Sc 3d": 0.79, "Ag 4d": 0.036, "Zn 3d": 0.005}}, "ground_state": {"method": "r²SCAN", "program": "our DFT code", "energy_above_hull_meV_per_atom": 67, "magnetic_order": "none"}, "notes_on_the_results": {"notes": ["Within 1.5 eV of the Fermi level the density of states, per eV and atom and averaged over about 0.1 eV, is highest (1.33) at +1.35 eV. Within 1.5 eV of the Fermi level it is lowest (0.15) at +0.50 eV.", "The rest of the states lies in shells that aren't named, such as most elements' outer s, or in no orbital, as between the atoms. At the Fermi level it is so large that the named shells are a poor description. Most metals' empty p shells aren't projected on, so their neighbours' counts and shares take in part of that weight.", "The remaining notes are on the crystal's structure and ground state.", "The crystal's structure is within 0.1 Å of space group R3m."]}, "run_times": {"this_property": ["Our DFT code, r²SCAN single point with density of states (5 atoms, 648 k-points, 4,046-point k-mesh for the density of states): 38 s on 16 vCPUs (AMD EPYC)."]}}